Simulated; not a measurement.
{"formula": "Sc4GeTe2S", "space_group": "P2/m", "property": "optical response and colour of a metal", "method": {"name": "r²SCAN", "program": "dft", "known_error": "In our tests on 21 metals, its reflectance near 633 nm missed the measured one by 4 percentage points in the median, but by 19 to 28 in copper, TiN and AuAl₂, and in an earlier test by 38 in VN."}, "notes": ["The spectrum is that of independent particles, without local fields or spin–orbit coupling. The free electrons' damping isn't calculated, but taken as 0.1 eV. The transitions between bands are smeared by 0.1 eV, and their lifetimes, which would smooth peaks and dips, are left out.", "A reflectance is a flat surface's at normal incidence, and the colour is that of its mirror reflection in daylight. They and ε are means over polarisations. The film is free-standing and has that mean ε, and the sunlight is AM1.5G. The sphere is far smaller than the wavelength, and a value for a range is a mean over photon energy. The dip is the lowest clear local minimum from 390 to 750 nm, and its place is only rough.", "The lowest plasmon is taken as the first energy at which ε₁ rises through zero with an ε₂ under 2, or under 5 if that zero is sharp. The strongest peak of energy loss can lie far higher. Over 8 eV ε₁ often grazes zero, so the plasmon can be many eV wide, and another zero could have counted. Its energy hasn't been tested against measurement."], "values": {"unscreened_plasma_energy_of_free_electrons_eV": 3.24, "least_unscreened_plasma_energy_over_polarisations_eV": 2.1, "polarisation_of_plasmon_and_onset": "in the direction in which the crystal conducts best", "lowest_plasmon_eV": 17.25, "interband_onset_eV": null, "reflectance_percent": {"450 nm": 33, "550 nm": 36, "633 nm": 39, "650 nm": 40}, "permittivity_at_633_nm": {"ε1": 4.3, "ε2": 12}, "dip_in_reflectance": {"wavelength_nm": 430, "reflectance_percent": 32}, "interband_ε2": {"0.5 eV": 12, "0.75 eV": 7.0, "1 eV": 4.7, "1.25 eV": 8.9, "1.5 eV": 13, "2 eV": 11, "3 eV": 8.2, "5 eV": 7.2}, "colour_CIELAB": {"L*": 67, "a*": 2, "b*": 5, "C*": 5}, "sunlight_absorbed_by_an_opaque_piece_percent": 59, "daylight_through_a_10_nm_film_percent": 41, "width_of_hyperbolic_range_eV": 0.34, "absorption_of_a_small_sphere_in_water_um2_per_um3": {"400 to 700 nm": 16, "700 to 1350 nm": 8.4}, "mean_interband_ε2_from_800_to_2500_nm": 8.6}, "structure": {"cell": {"a": 6.822, "b": 3.943, "c": 7.024, "beta": 108.99}, "sites": [["Sc", "2m", 0.2645, 0, 0.7923], ["Sc", "2n", 0.237, 0.5, 0.2137], ["Ge", "1a", 0, 0, 0], ["Te", "1f", 0, 0.5, 0.5], ["Te", "1g", 0.5, 0, 0.5], ["S", "1e", 0.5, 0.5, 0]], "relaxed_in": "r²SCAN", "starting_structure": "a calculated one from the Alexandria database"}, "ground_state": {"method": "r²SCAN", "program": "dft", "energy_above_hull_meV_per_atom": 22, "magnetic_order": "none"}, "notes_on_the_results": {"notes": ["The free electrons' plasma energy is 3.24 eV (3.9 at 4° from a, 3.5 along b and 2.1 nearly perpendicular to the ab plane). The plasmon is given for light polarised in the direction in which the crystal conducts best. That polarisation's ε₁ first rises through zero at 1.12 eV, but with an ε₂ of 5.5 that is too damped to count as a plasmon. The lowest zero that is sharp, or has little loss, is the plasmon at 17.25 eV.", "Up to 8 eV, the mean ε₂ of the transitions between bands has local peaks of 13 at 1.6 eV and 10 at 4.2 eV. For light polarised in the direction in which the crystal conducts best, the ε₂ of the transitions between bands is already over 1 at 0.3 eV, the lowest energy that is looked at, so no onset is given. A clear window, in which it stays under 1 just above the plasmon, is looked for only where the plasmon lies under 5 eV.", "At 633 nm, depending on the polarisation, the reflectance runs from 35 to 44%, a contrast of 9 points.", "Between 0.5 and 5 eV, a small sphere of it in water absorbs with its most prominent peak at 1.05 eV, where its cross-section for each volume is 12 μm² per μm³ and ε is −3.2 + 5.5i for the polarisation that absorbs most. By 5 eV that cross-section has risen further, to 55. The sphere's plasmon needs ε₁ near −3.5 and a small ε₂.", "From 0.65 eV to 0.99 eV the crystal is hyperbolic: ε₁ is negative for one polarisation and positive for another, and in both larger in size than ε₂. The loss matters least at 0.73 eV, where ε is −19 + 9.4i along b and 8.6 + 4.2i perpendicular to the ab plane. Its lower end is set by the positive ε₁, and just beyond it ε is 5.2 + 5.3i perpendicular to the ab plane. Its upper end is set by the negative ε₁, and just beyond it ε is −5.8 + 6.0i at 4° from a."]}, "run_times": {"this_property": ["r²SCAN single point with independent-particle optics (8 atoms, 336 k-points, 168-point k-mesh for the optics, 120 bands, k·p interpolation between the k-points): 1.7 min on 4 vCPUs (AMD EPYC)."]}}